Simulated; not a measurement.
{"formula": "Rb3Cr2SnBr9", "space_group": "P-3m1", "property": "Bader charges", "method": {"name": "r²SCAN+U+rVV10 (U = 1 eV on Cr), with Bader's analysis of the density", "program": "our DFT code", "known_error": "In our tests on over 100 crystals, our DFT code's and VASP's mean charges of an element differed by 0.01 e in the median, and by about 0.3 e at most, in perchlorates, where our DFT code's match a calculation with all the electrons."}, "notes": ["A Bader charge is not an oxidation state: in a salt it's usually smaller, and in an alloy it also counts how the atoms share the space.", "Our own script averages the atoms' charges, and gives any maximum of the density on a bond between two like atoms of a non-metal or metalloid to those atoms.", "Electrons between the atoms, as in an electride, count as an atom's unless the density has a maximum there.", "The values leave out spin–orbit coupling.", "The remaining notes are on the crystal's structure and ground state.", "r²SCAN+U+rVV10 can choose the wrong magnetic order, or give one to a crystal that really has none."], "caution": "The crystal's structure or ground state is in some doubt; see the notes after the results.", "structure": {"cell": {"a": 7.624, "c": 9.408}, "sites": [["Rb", "1a", 0, 0, 0], ["Rb", "2d", "1/3", "2/3", 0.3258], ["Cr", "2d", "1/3", "2/3", 0.846], ["Sn", "1b", 0, 0, 0.5], ["Br", "3e", 0.5, 0, 0], ["Br", "6i", 0.1738, 0.8262, 0.6801]], "relaxed_in": "r²SCAN+U+rVV10 (U = 1 eV on Cr)", "starting_structure": "a calculated one from the Alexandria database"}, "values": {"mean_charges_e": {"Rb": 0.88, "Cr": 1.24, "Sn": 1.23, "Br": -0.71}, "mean_basin_volumes_Å3": {"Rb": 30.6, "Cr": 12.0, "Sn": 20.8, "Br": 37.4}}, "ground_state": {"method": "r²SCAN+U+rVV10", "program": "our DFT code", "energy_above_hull_meV_per_atom": 42, "magnetic_order": "ferromagnetic"}, "notes_on_the_results": {"notes": ["The remaining notes are on the crystal's structure and ground state.", "The Cr ions lie on a symmetry axis and, by a rough count from the net moment, may have their d level partly filled, and no run started from a Jahn–Teller distortion that alternates from ion to ion. So r²SCAN+U+rVV10 could have missed a gap that needs such a distortion, or an order of the orbitals or charges.", "The ground state's Fermi level lies about 0.7 eV above a gap of about 0.6 eV, with 2 electrons between them for every 15 atoms, and about 1.4 eV below a gap of about 0.4 eV, with 2 holes between them for every 15 atoms.", "The crystal comes out as a metal with its U, which suits insulators: a U favours moments, and an order of charges or orbitals that would open a gap can be missed."]}, "run_times": {"this_property": ["Our DFT code, r²SCAN+U+rVV10 single point with Bader charges (15 atoms, 243 k-points, spin-polarised): 42 s on 16 vCPUs (Intel Xeon)."]}}